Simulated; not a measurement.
{"formula": "Hf2Al3Si2", "space_group": "C2/m", "property": "plasma frequency and Fermi velocity", "method": {"name": "r²SCAN", "program": "The DFT code and BoltzTraP2 26.3.1", "known_error": "In our tests on 28 metals, its plasma frequencies missed the measured ones by 13% in the median and were mostly too high, most of all in the magnets Fe and FeSn, at 1.7 and 2.6 times the measured."}, "notes": ["BoltzTraP2 interpolated the bands from 1411 irreducible k-points. The sums over the Fermi surface are at 300 K, without spin–orbit coupling. The plasma frequency is Drude's, unscreened. All electrons are taken to have one mean free path λ, which isn't calculated. Correlations that make electrons heavier are left out."], "values": {"plasma_frequency_eV": 4.46, "rms_fermi_velocity_1e5_m_per_s": 5.56, "resistivity_times_mean_free_path_1e-16_ohm_m2": 14.8, "lowest_plasma_frequency_eV": 4.03, "highest_plasma_frequency_eV": 5.17, "resistivity_times_mean_free_path_along_best_axis_1e-16_ohm_m2": 11.4, "resistivity_times_mean_free_path_along_worst_axis_1e-16_ohm_m2": 17.3}, "structure": {"cell": {"a": 9.529, "b": 3.832, "c": 6.305, "beta": 97.31}, "sites": [["Hf", "4i", 0.3788, 0, 0.6743], ["Al", "2a", 0, 0, 0], ["Al", "4i", 0.3048, 0, 0.1322], ["Si", "4i", 0.096, 0, 0.6358]], "relaxed_in": "r²SCAN", "starting_structure": "a calculated one from the Alexandria database"}, "ground_state": {"method": "r²SCAN", "program": "dft", "energy_above_hull_meV_per_atom": 76, "magnetic_order": "none"}, "notes_on_the_results": {"notes": ["The plasma frequency is 5.17 eV at 20° from [101], 4.09 at 4° from [10−1] and 4.03 along b, with a root mean square of 4.46. On their own k-mesh, these sums have 0.40 states per eV and atom at the Fermi level.", "The resistivity times λ is 11.4 × 10⁻¹⁶ Ω m² at 19° from [101], 17.2 at 5° from [10−1] and 17.3 along b, with a harmonic mean of 14.8."]}, "run_times": {"this_property": ["r²SCAN single point with band energies, 5 runs (7 atoms, 400 k-points): from 8 s (bands at 208 k-points) to 12 s (bands at 1,411 k-points) on 16 vCPUs, summing to 49 s.", "BoltzTraP2, band interpolation and Boltzmann transport, 3 runs (7 atoms, 4 bands): from 5 s (208 irreducible k-points) to 11 s (1,411 irreducible k-points) on 4 vCPUs (Intel Xeon), summing to 21 s.", "Together these used 14 vCPU-minutes."]}}